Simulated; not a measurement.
{"material": "amorphous SiO₂/largely crystalline HfO₂ with an oxide layer of 75% Tl and 25% Ti", "family": "dipole layers between amorphous silica and largely crystalline hafnia", "design": {"dopant": "Tl", "codopant": "Ti", "share": 25}, "added_cations_1e14_per_cm2": {"Ti": 1.81, "Tl": 5.44}, "method": "Learned potentials made this structure. NEP89 quenched the two films, and PET-MAD relaxed them, and then, with every mass set to 25 u, melted the middle of the stack at 5000 K, held it at 3200 K for 4.5 ps, cooled it to 1400 K in 9 ps and then to 100 K, and relaxed it. r²SCAN at 500 eV (PAW, Γ point, dipole correction) then relaxed it for up to 12 steps, towards 0.12 eV/Å. Atoms tagged 0 stayed where the potentials put them, and those tagged 2 moved as one body. The undoped stacks' and crystalline oxides' values were calculated beforehand in the DFT code, with the same PAW files. A threshold shift is the vacuum step of a blank, which is the same stack with a layer of HfO₂, less this stack's.", "check_against_measurements": "This method missed its check: for six elements, differences between mean shifts were 0.32 V off, where 0.25 was allowed and predicting no change gives 0.44. That supports a large change's direction, and not its size. The other quantities are unchecked. Measured with Ti alone, in other stacks: about +0.25 V for 1 nm of its oxide (Maeng et al., Applied Physics Letters 96, 082905, 2010). No measured shift was compared for Tl.", "limits": "There is no silicon channel, gate metal or fixed charge, and the layer was put at the interface by hand. The potentials have no explicit long-range electrostatics. PET-MAD's energies favour large dipoles more than r²SCAN's do, so it probably exaggerates differences between layers. The slab's free faces can set its gap. The melt's height is fixed by an assumed volume for each oxide, which the added thickness mostly repeats.", "note": "This is one small glass. Its step scatters from glass to glass by 0.6 to 1.2 V, depending on the layer, so only the mean of many is a prediction. A state's shares are as the DFT code divides it among the atoms, and another division would give other shares.", "zero_of_the_shifts": "The blank only adds HfO₂ to HfO₂, which should shift nothing, yet its vacuum step lies 0.26 ± 0.05 V from that of the stack with no layer, for an unknown cause. So the zero of these shifts is unsure by about that much, and those from the blank were mostly more negative than the measured ones.", "threshold_shift_of_all_cells_V": {"mean": -0.962, "standard_error": 0.072, "cells": 125, "mean_from_the_stack_with_no_layer": -0.69}, "r2SCAN": {"vacuum_step_hafnia_less_silica_eV": -1.073, "slab_gap_eV": 3.381, "highest_filled_state_shares": {"Si": 0.02, "O": 0.59, "Hf": 0.0, "Tl": 0.37, "Ti": 0.01}, "lowest_empty_state_shares": {"Si": 0.01, "O": 0.34, "Hf": 0.1, "Tl": 0.39, "Ti": 0.16}, "threshold_shift_V": -0.532, "largest_force_left_eV_per_angstrom": 0.196, "dopants": {"Ti": {"effective_coordination_number": 3.9, "oxygen_bond_angstrom": 1.826, "share_of_its_oxygens_on_Si": 0.12, "share_of_its_oxygens_on_Hf": 0.75}, "Tl": {"effective_coordination_number": 3.44, "oxygen_bond_angstrom": 2.644, "share_of_its_oxygens_on_Si": 0.56, "share_of_its_oxygens_on_Hf": 0.5}}, "Si_O_Si_bridges": 45, "oxygens_on_one_Si": 6, "O_O_bonds": 0}, "structure_from_the_learned_potentials": {"cell_angstrom": [10.5, 10.5, 29.0], "elements": "Si Si O O Si O O Si O Si Si Si O O O O Si Si O O O O Si O O O O O Si O Si O O O O O Si O Si O Si O O O O O O O O O Si O Si Si Si Si O Si O O O O O Si Si O O O O O O Si O Hf O Hf O O O O O O O O O Hf O Hf Hf O O O O O O Hf Hf O Hf Hf O O O O O O Hf Hf O Hf Hf Hf O O Hf O Hf O O Hf O Hf O O Hf Hf O Hf O O O O O O Hf O O O O Hf O Hf O O O O Tl Tl O Tl O O Tl Tl O Tl Ti Ti O", "tags": "011000010001101000101101010110100101011010111000000101110001111011010101222121111121211212211212111121122221112122212222222212112221112211221111111111111111111", "positions_angstrom": [[4.136, 7.156, 6.362], [6.676, 8.486, 12.561], [6.827, 1.555, 10.107], [8.192, 3.64, 8.68], [0.783, 10.255, 6.014], [3.46, 0.611, 9.046], [5.888, 6.121, 8.58], [4.279, 6.757, 11.738], [10.328, 5.417, 7.958], [1.398, 2.364, 6.507], [1.23, 7.497, 5.933], [5.894, 8.855, 15.52], [9.354, 5.782, 11.957], [1.045, 3.868, 6.083], [4.135, 5.258, 11.192], [9.166, 0.664, 8.879], [3.33, 0.616, 7.438], [4.938, 7.411, 8.977], [5.543, 7.244, 12.646], [4.761, 0.127, 6.899], [3.085, 2.075, 13.689], [9.93, 2.717, 13.307], [5.347, 4.935, 7.558], [3.155, 0.45, 11.664], [4.253, 4.158, 8.467], [6.877, 8.865, 14.129], [7.31, 9.97, 7.115], [1.4, 6.542, 9.914], [9.381, 7.22, 11.307], [4.71, 5.647, 6.242], [7.36, 3.123, 10.002], [0.608, 2.029, 7.888], [0.932, 1.259, 5.378], [1.055, 0.366, 9.897], [3.703, 7.352, 7.92], [6.043, 3.989, 10.221], [5.804, 9.42, 7.183], [3.672, 2.845, 10.95], [9.237, 2.327, 11.947], [8.168, 1.87, 6.733], [0.024, 1.413, 9.297], [9.794, 10.191, 6.61], [6.235, 9.797, 11.698], [5.466, 1.64, 12.415], [2.398, 8.889, 10.338], [0.265, 6.257, 5.489], [1.03, 7.616, 7.562], [5.348, 8.243, 6.115], [2.071, 10.156, 7.032], [5.714, 8.797, 8.687], [7.937, 3.423, 7.106], [10.208, 2.281, 10.621], [8.584, 0.428, 7.357], [2.558, 10.477, 10.235], [4.445, 4.03, 10.149], [1.686, 7.655, 11.073], [6.418, 3.913, 6.93], [10.377, 4.962, 6.396], [2.784, 7.264, 5.505], [4.553, 7.646, 10.463], [0.278, 8.014, 11.8], [8.168, 3.429, 11.363], [6.813, 3.774, 16.538], [0.256, 6.779, 8.727], [3.83, 1.822, 12.263], [8.057, 8.015, 11.868], [2.973, 2.084, 6.809], [9.5, 7.334, 9.631], [0.846, 8.879, 5.162], [2.773, 7.166, 12.24], [8.918, 4.305, 6.152], [6.673, 0.864, 11.606], [3.714, 0.34, 23.773], [10.334, 7.338, 22.31], [6.2, 2.088, 22.01], [8.809, 5.58, 19.705], [6.198, 5.588, 22.017], [4.871, 7.309, 20.15], [7.307, 9.387, 18.654], [7.404, 1.665, 18.574], [2.218, 8.836, 17.934], [4.897, 0.309, 20.12], [0.949, 9.086, 22.018], [7.661, 3.867, 19.865], [0.946, 5.589, 22.023], [0.994, 7.337, 18.554], [1.58, 3.42, 16.25], [2.421, 2.089, 23.402], [5.942, 0.314, 18.13], [8.962, 3.837, 23.778], [8.923, 2.094, 21.814], [10.182, 7.335, 20.167], [9.67, 0.35, 20.188], [3.676, 2.095, 21.818], [2.367, 7.308, 20.013], [10.334, 3.838, 22.307], [3.56, 2.033, 19.728], [8.975, 5.47, 15.209], [0.845, 3.978, 18.062], [9.098, 2.239, 19.522], [6.199, 9.087, 22.014], [4.855, 8.987, 18.208], [10.221, 3.968, 20.107], [3.674, 9.086, 21.821], [3.712, 3.838, 23.776], [8.92, 5.587, 21.822], [2.42, 5.587, 23.406], [3.499, 9.056, 19.649], [4.864, 2.163, 18.192], [8.926, 9.029, 19.708], [2.42, 9.086, 23.405], [1.192, 0.169, 17.737], [8.962, 0.341, 23.768], [8.961, 7.338, 23.78], [7.669, 9.086, 23.402], [0.601, 0.769, 15.785], [10.337, 0.338, 22.301], [6.521, 3.837, 23.828], [3.671, 5.587, 21.82], [7.671, 2.089, 23.398], [3.711, 7.337, 23.775], [5.087, 0.339, 22.304], [6.524, 0.34, 23.828], [1.271, 3.836, 23.834], [3.515, 5.533, 19.638], [7.669, 5.587, 23.405], [4.985, 5.554, 18.235], [6.182, 3.746, 18.489], [1.274, 0.339, 23.828], [1.271, 7.34, 23.838], [6.521, 7.338, 23.83], [10.224, 9.059, 18.114], [7.676, 7.294, 19.956], [2.404, 3.667, 19.423], [5.083, 3.838, 22.302], [8.923, 9.084, 21.82], [2.16, 5.723, 18.014], [2.848, 1.005, 16.752], [0.949, 2.09, 22.014], [5.084, 7.336, 22.304], [4.832, 3.838, 20.19], [6.228, 7.418, 18.526], [4.416, 8.392, 15.123], [0.43, 1.885, 18.489], [6.584, 7.708, 16.475], [10.12, 5.801, 18.042], [8.622, 1.459, 15.253], [4.058, 5.876, 15.742], [8.19, 1.037, 12.23], [2.495, 9.307, 14.241], [7.499, 5.701, 18.075], [9.333, 3.445, 17.576], [0.566, 4.91, 13.545], [9.125, 7.956, 15.491], [6.081, 10.338, 16.187], [7.353, 4.977, 13.264], [8.354, 4.727, 16.69], [2.043, 1.873, 15.43], [2.394, 0.362, 19.501]]}, "structure_after_r2SCAN": {"cell_angstrom": [10.5, 10.5, 29.0], "elements": "Si Si O O Si O O Si O Si Si Si O O O O Si Si O O O O Si O O O O O Si O Si O O O O O Si O Si O Si O O O O O O O O O Si O Si Si Si Si O Si O O O O O Si Si O O O O O O Si O Hf O Hf O O O O O O O O O Hf O Hf Hf O O O O O O Hf Hf O Hf Hf O O O O O O Hf Hf O Hf Hf Hf O O Hf O Hf O O Hf O Hf O O Hf Hf O Hf O O O O O O Hf O O O O Hf O Hf O O O O Tl Tl O Tl O O Tl Tl O Tl Ti Ti O", "tags": "011000010001101000101101010110100101011010111000000101110001111011010101222121111121211212211212111121122221112122212222222212112221112211221111111111111111111", "positions_angstrom": [[4.136, 7.156, 6.362], [6.734, 8.47, 12.347], [6.845, 1.552, 9.943], [8.192, 3.64, 8.68], [0.783, 10.255, 6.014], [3.46, 0.611, 9.046], [5.888, 6.121, 8.58], [4.275, 6.765, 11.728], [10.328, 5.417, 7.958], [1.398, 2.364, 6.507], [1.23, 7.497, 5.933], [6.37, 9.173, 15.28], [9.51, 5.658, 11.689], [1.045, 3.868, 6.083], [4.141, 5.26, 11.186], [9.166, 0.664, 8.879], [3.33, 0.616, 7.438], [4.938, 7.411, 8.977], [5.557, 7.295, 12.594], [4.761, 0.127, 6.899], [3.559, 2.116, 13.684], [9.921, 2.719, 13.216], [5.347, 4.935, 7.558], [3.226, 0.462, 11.675], [4.253, 4.158, 8.467], [7.101, 9.082, 13.778], [7.31, 9.97, 7.115], [1.401, 6.556, 9.911], [9.428, 7.142, 11.193], [4.71, 5.647, 6.242], [7.35, 3.121, 9.974], [0.608, 2.029, 7.888], [0.932, 1.259, 5.378], [1.065, 0.444, 9.972], [3.703, 7.352, 7.92], [6.075, 4.038, 10.19], [5.804, 9.42, 7.183], [3.8, 2.813, 10.93], [9.249, 2.293, 11.858], [8.168, 1.87, 6.733], [0.024, 1.432, 9.289], [9.794, 10.191, 6.61], [6.356, 9.698, 11.356], [5.667, 1.499, 12.275], [2.365, 8.923, 10.356], [0.265, 6.257, 5.489], [1.03, 7.616, 7.562], [5.348, 8.243, 6.115], [2.071, 10.156, 7.032], [5.714, 8.797, 8.687], [7.937, 3.423, 7.106], [10.208, 2.408, 10.53], [8.584, 0.428, 7.357], [2.568, 10.506, 10.26], [4.483, 4.048, 10.138], [1.683, 7.669, 11.076], [6.418, 3.913, 6.93], [10.377, 4.962, 6.396], [2.784, 7.264, 5.505], [4.501, 7.649, 10.443], [0.254, 7.996, 11.778], [8.092, 3.345, 11.384], [7.747, 4.1, 16.128], [0.256, 6.779, 8.727], [4.064, 1.775, 12.192], [8.052, 7.807, 11.735], [2.973, 2.084, 6.809], [9.503, 7.397, 9.547], [0.846, 8.879, 5.162], [2.772, 7.172, 12.234], [8.918, 4.305, 6.152], [6.818, 0.754, 11.388], [4.685, 0.703, 23.34], [11.305, 7.7, 21.877], [7.171, 2.451, 21.577], [9.732, 5.957, 19.286], [7.169, 5.95, 21.584], [5.797, 7.653, 19.742], [8.221, 9.717, 18.194], [8.354, 1.997, 18.208], [3.074, 9.3, 17.669], [5.807, 0.69, 19.662], [1.92, 9.449, 21.584], [8.584, 4.251, 19.484], [1.918, 5.952, 21.59], [1.929, 7.696, 18.163], [2.358, 3.809, 15.897], [3.392, 2.452, 22.969], [6.842, 0.664, 17.77], [9.934, 4.2, 23.345], [9.894, 2.456, 21.381], [11.106, 7.683, 19.755], [10.731, 0.656, 19.62], [4.647, 2.458, 21.385], [3.289, 7.641, 19.63], [11.305, 4.201, 21.874], [4.41, 2.353, 19.197], [9.732, 5.829, 14.749], [1.747, 4.406, 17.73], [9.998, 2.648, 19.155], [7.17, 9.45, 21.581], [5.745, 9.339, 17.85], [11.144, 4.402, 19.71], [4.646, 9.449, 21.388], [4.683, 4.2, 23.343], [9.892, 5.95, 21.388], [3.391, 5.95, 22.973], [4.396, 9.41, 19.293], [5.863, 2.537, 17.768], [9.802, 9.333, 19.288], [3.391, 9.449, 22.972], [1.887, 0.521, 17.841], [9.934, 0.703, 23.335], [9.932, 7.701, 23.347], [8.64, 9.449, 22.969], [1.587, 0.977, 15.793], [11.308, 0.701, 21.868], [7.492, 4.199, 23.394], [4.642, 5.95, 21.387], [8.642, 2.452, 22.965], [4.682, 7.7, 23.342], [6.058, 0.701, 21.87], [7.495, 0.703, 23.395], [2.242, 4.199, 23.401], [4.456, 5.881, 19.241], [8.64, 5.949, 22.972], [5.914, 5.896, 17.826], [7.113, 4.096, 18.104], [2.245, 0.702, 23.395], [2.242, 7.703, 23.404], [7.492, 7.701, 23.397], [11.067, 9.311, 17.708], [8.578, 7.644, 19.562], [3.342, 4.075, 19.047], [6.054, 4.2, 21.869], [9.894, 9.447, 21.386], [3.108, 6.111, 17.593], [3.652, 1.639, 17.128], [1.92, 2.452, 21.581], [6.055, 7.698, 21.871], [5.767, 4.178, 19.757], [7.111, 7.761, 18.128], [4.844, 8.741, 15.106], [1.345, 2.41, 18.265], [7.222, 8.013, 16.083], [11.048, 6.183, 17.631], [9.394, 1.5, 15.291], [4.852, 6.126, 15.444], [8.344, 0.898, 11.983], [2.764, 9.368, 14.325], [8.425, 6.079, 17.646], [10.227, 3.822, 17.218], [0.927, 4.721, 13.034], [9.635, 8.3, 14.843], [6.726, 10.676, 15.818], [7.658, 5.064, 13.256], [9.256, 5.082, 16.282], [2.932, 2.158, 15.527], [3.211, 0.659, 19.479]]}, "run_times": ["melt and quench of 2 cells with the learned potential PET-MAD, 64 runs (159 atoms): 1,997 to 5,311 s each on 4 vCPUs (AMD EPYC, Intel Xeon).", "r²SCAN relaxation, 125 runs (159 atoms): 112 to 1,273 s each on 16 vCPUs (AMD EPYC, Intel Xeon).", "HSE06 single point, 4 runs (159 atoms): 459 to 720 s each on 16 vCPUs (AMD EPYC)."]}